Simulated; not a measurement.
{"formula": "Ca2Pt3Si", "space_group": "R-3m", "property": "phonon-limited electrical resistivity", "method": {"name": "Harmonic phonons and their coupling to the electrons by linear response in PBEsol, with spin–orbit coupling, and then the Boltzmann equation, whose result our own script scales to the converged plasma energy", "program": "dft", "known_error": "In our tests on 16 heavy metals it gave 0.6 to 1.3 times the measured resistivities, and typically 0.85 times."}, "notes": ["The mesh of phonons stands for a supercell 12 Å wide. The electrons' smearing of 0.4 eV, with which the phonons were calculated, can hide a weak charge-density wave. For the sums over the Fermi surface, the phonons and their coupling were interpolated onto a much denser mesh.", "The resistivity that is given without an axis is the inverse of the conductivity's mean over directions, the mean free path is a mean too, and the plasma energy a root mean square.", "In our tests on 19 superconductors, which were without spin–orbit coupling, λ in PBEsol missed the value inferred from experiment by a factor of 1.4 on average.", "It's in PBEsol since we don't run r²SCAN's linear response with spin–orbit coupling."], "caution": "Some of these results are doubtful; see the notes after them.", "structure": {"cell": {"a": 5.572, "c": 11.991}, "sites": [["Ca", "6c", 0, 0, 0.3747], ["Pt", "9d", 0.5, 0, 0.5], ["Si", "3a", 0, 0, 0]], "relaxed_in": "r²SCAN", "starting_structure": "a calculated one from the Open Quantum Materials Database"}, "values": {"resistivity_300K_microohm_cm": 28, "resistivity_by_axis_300K_microohm_cm": {"a": 39, "c": 17}, "resistivity_rise_300K_percent_per_K": 0.36, "resistivity_77K_microohm_cm": 4.3, "resistivity_of_8nm_wire_along_best_of_three_axes_300K_microohm_cm": 25, "current_weighted_mean_free_path_300K_nm": 6.4, "drude_lifetime_300K_fs": 9.8, "electronic_thermal_conductivity_by_wiedemann_franz_300K_W_per_m_K": 27, "plasma_energy_eV": 4.3, "plasma_energy_by_axis_eV": {"a": 3.4, "c": 5.6}, "root_mean_square_fermi_speed_1e6_m_per_s": 0.51, "states_of_both_spins_at_fermi_level_per_eV_per_atom": 0.47, "electron_phonon_coupling_lambda": 0.42, "transport_electron_phonon_coupling": 0.44, "phonon_energy_below_which_half_of_the_transport_coupling_lies_meV": 16, "phonon_energy_below_which_half_of_the_resistivity_at_77K_lies_meV": 11}, "ground_state": {"method": "r²SCAN", "program": "dft", "energy_above_hull_meV_per_atom": 5, "magnetic_order": "none"}, "notes_on_the_results": {"notes": ["The values aren't for the structure given, but for the one to which it relaxes again in PBEsol without spin–orbit coupling, where its volume is 1.9% smaller.", "The density of states is averaged over much less than 0.1 eV, and a mean over that range differs from it.", "In μΩ cm, the resistivity is 1207 times the transport coupling, λ_tr, over the square of the plasma energy in eV, times 0.95 for how fully 300 K excites the phonons, and times 0.99 for the rest: the current favours the states that scatter least, and the bands change within kT of the Fermi level. The rise with temperature and the value at 77 K are by Ziman's formula, which at 77 K lay 10 to 80% above the full Boltzmann equation in our tests.", "The wire is a square one along c, the best of three directions at right angles, whose walls scatter every electron diffusely. Wires in other directions may differ: in our two tests on cubic metals, they gave up to 7% more in NiAl, and about twice as much in ReO₃.", "The mean free path isn't scaled to the converged plasma energy, and its convergence with the mesh for the Fermi surface wasn't checked. With an eighth of the points on the mesh for the Fermi surface, the resistivity comes out within 1%, and the wire's differs by 1%. The full mesh's density of states is within 3% of the converged one. The phonons' own mesh wasn't refined. At q = (0, 0, 1.5) and q = (0.5, 0, 0.5) in the reciprocal axes of the cell that is given, where a distortion would double the primitive cell, the phonons are merely interpolated, so an instability there could be missed."]}, "run_times": {"this_property": ["PBEsol single point, 2 runs (6 atoms): 5 s (80 k-points) and 12 s (10×10×10 k-mesh) on 4 vCPUs (Intel Xeon).", "PBEsol relaxation (6 atoms, 500 k-points, 5 steps): 12 s on 4 vCPUs (Intel Xeon).", "PBEsol+SOC DFPT electron–phonon coupling with its ground state, Boltzmann resistivity and Eliashberg equations (6 atoms, 432 k-points, 16-point q-mesh, 8,192-point fine k- and q-mesh): 53 min on 60 vCPUs (Intel Xeon).", "Together these used 53 vCPU-hours."]}}